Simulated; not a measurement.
{"formula": "PbO", "space_group": "Pbcm", "property": "relaxed structure and formation energy", "method": {"name": "r²SCAN+rVV10", "program": "dft", "known_error": "On layered crystals in our tests, it missed measured formation enthalpies by 0.08 eV per atom and volumes by 1.9% on average. Its competing phases and elements may have used one too. Put on one zero, their energies agreed within 0.13 meV per atom in nine of ten, but about one magnetic run in fifty ended in another state."}, "notes": ["A learned potential took the relaxation's first steps, and DFT finished it. No distortion of lower symmetry was looked for, except any that an order of spins or orbitals brings, so the crystal may be unstable against one.", "The values with spin–orbit coupling rest on a further run, with no atom moved. All the others leave it out. In our tests on four compounds of Pb, formation energies lay 0.12 eV per atom below measured enthalpies on average without the coupling, and 0.03 below with it.", "The hull is built from a list of measured and predicted phases of these elements, in the same method. Most of those were relaxed by a learned potential and then loosely by DFT, which in a few left the potential's cell as it was.", "Without spin–orbit coupling, which lowers free atoms of Tl, Pb, Bi and Po, the cohesive energy is too high.", "The formation energy is relative to fcc Pb and O₂ molecules.", "The gap in r²SCAN+rVV10 is typically 20 to 30% too narrow, by our tests.", "With spin–orbit coupling a gap in r²SCAN+rVV10 is usually too narrow, so it needn't be nearer the real one than the gap without."], "structure": {"cell": {"a": 5.93, "b": 5.509, "c": 4.706}, "sites": [["Pb", "4d", 0.2298, 0.0109, 0.25], ["O", "4d", 0.1329, 0.407, 0.25]], "relaxed_in": "r²SCAN+rVV10", "before_relaxation": {"source": "a measured one from the Crystallography Open Database", "space_group": "Pbcm", "cell": {"a": 5.893, "b": 5.49, "c": 4.753}, "sites": [["Pb", "4d", 0.2297, 0.0116, 0.25], ["O", "4d", 0.1347, 0.4083, 0.25]]}}, "values": {"formation_energy_eV_per_atom": -1.267, "energy_above_hull_meV_per_atom": 0, "cohesive_energy_eV_per_atom": 4.24, "band_gap_eV": 2.43, "gap_is_direct": false, "least_direct_gap_eV": 2.7, "density_g_per_cm3": 9.64, "volume_Å3_per_atom": 19.22, "magnetic_order": "none", "formation_energy_with_spin_orbit_eV_per_atom": -1.15, "band_gap_with_spin_orbit_eV": 2.31, "least_direct_gap_with_spin_orbit_eV": 2.61, "dimensions_of_bonding": 2, "is_polar": false, "nearest_neighbours_Å": {"Pb–O": 2.23}, "neighbours": {"Pb": "4 O (1 at 2.23, 1 at 2.26 and 2 at 2.46 Å) [PbO₄, all to one side, with angles of 76, 80, 90 and 145°]", "O": "4 Pb (1 at 2.23, 1 at 2.26 and 2 at 2.46 Å)"}, "shortest_distances_of_other_pairs_Å": {"Pb–Pb": 3.53}, "lowest_mixture_of_other_formulas": [{"formula": "Pb5O6", "space_group": "P2_1/c", "share_of_atoms": 0.917, "formation_energy_eV_per_atom": -1.172, "structure_is_by_analogy": true}, {"formula": "Pb", "share_of_atoms": 0.083}], "energy_above_that_mixture_meV_per_atom": -193}, "measured": ["Measured at an unlisted temperature: a = 5.893 Å, b = 5.490 Å and c = 4.753 Å (Hill, Acta Crystallographica C, 1985; COD 9007710). The relaxed volume is the same. In the measured cell, the relaxed fractional coordinates put every atom within 0.02 Å of its measured place.", "The measured enthalpy of formation is −1.126 eV per atom, at 298 K, taken here to be of the form with space group Pbcm (quoted on the web site sci.rmutp.ac.th).", "The measured band gap is 2.7 eV, at an unstated temperature, taken here to be of the form with space group Pbcm (quoted by Perry and Wilkinson, Applied Physics A, 2007).", "The measured melting point is 1159 K, from several earlier measurements (assessed by Risold et al., Journal of Phase Equilibria, 1998).", "The measured standard entropy is 34.35 J/(K·mol of atoms), at 298.15 K (quoted by the CRC Handbook of Chemistry and Physics, 2000).", "The measured refractive index is 2.61, the mean of three principal indices, in visible light (quoted on the web site webmineral.com).", "The measured span of the chemical-shift tensor of its Pb atoms is 3917 ppm, by solid-state NMR (quoted by Alkan and Dybowski, 2015).", "A measured enthalpy of formation is usually for about 298 K, and from the elements in their standard states. It includes zero-point motion and the heat that the compound and its elements take up from 0 K, which a calculated formation energy leaves out.", "A measured gap includes the effects of vibrations and of spin–orbit coupling, which usually narrow it, and an optical one is lower again by the exciton's binding. Where the gap is indirect, a value that isn't said to be direct or indirect may be the lowest direct gap.", "Measured: band gap 2.8 eV (massicot).", "Measured: band gap 2.5 eV (orthorhombic beta).", "Measured: cohesive energy 3.4134 eV per atom (yellow, 0 K).", "Measured: density 9.64 g/cm³ (yellow, orthorhombic (massicot), 303 K, X-ray).", "Measured: density 9.6 g/cm³ (β, orthorhombic (massicot)).", "Measured: density 9.642 g/cm³ (massicot, X-ray density).", "Measured: formation enthalpy -218 kJ/mol (298 K, yellow form).", "Measured: formation enthalpy -52.07 kcal/mol (yellow, I).", "Measured: formation enthalpy -217.3 kJ/mol (massicot, 298 K).", "Measured on PbO (P4/nmm): smallest direct gap 2.84 eV (300 K, optical absorption).", "Measured: volume 19.22 Å³/atom (diffraction).", "Measured: volume 19.08 Å³/atom (diffraction)."], "notes_on_the_results": {"notes": ["Through its 4 O, Pb shares edges with 4 Pb, and corners with 4 Pb (Pb–O–Pb 120 to 145°).", "The strongest bonds, judged by their lengths, form layers, and the shortest contact between those is Pb–O at 3.82 Å.", "Another structure of this formula, a measured one (COD 9012701) in space group P4/nmm, lies 4 meV per atom below the crystal, which counts as a tie, and its volume is about 3% larger.", "The relaxed crystal is itself among the listed phases, one from the Materials Project, and the Materials Project or the COD lists a sample in its space group.", "No moments survive from a start with parallel spins.", "The band gap is indirect, from Γ to a point near k = (0.49, 0.44, 0.37). The least direct gap lies at a point near k = (0.5, 0.43, 0.36). Here k is in the reciprocal axes of the conventional cell."]}, "run_times": {"relaxation_and_ground_state": ["r²SCAN+rVV10 single point, 2 runs (8 atoms): 3 s (48 k-points) and 6 s (54 k-points, spin-polarised) on 4 vCPUs.", "r²SCAN+rVV10 relaxation (8 atoms, 54 k-points, 7 steps): 20 s on 4 vCPUs (AMD EPYC 7R43).", "r²SCAN+rVV10 relaxation (8 atoms, 240 k-points, 4 steps): 4 s on 16 vCPUs (AMD EPYC).", "r²SCAN+rVV10 single point with band energies, 2 runs (8 atoms, 72 k-points): 2 s (bands at 49 k-points) and 3 s (bands at 91 k-points) on 16 vCPUs (AMD EPYC).", "r²SCAN+rVV10 single point with band energies (8 atoms, 72 k-points, bands at 40 k-points): 3 s on one H100 GPU.", "r²SCAN+rVV10 single point with band energies (8 atoms, 72 k-points, bands at 15 k-points): 6 s on 4 vCPUs (Intel Xeon 6975P-C).", "r²SCAN+rVV10+SOC single point with band energies (8 atoms, 48 k-points, bands at 16 k-points): 12 s on 4 vCPUs (Intel Xeon 6975P-C).", "r²SCAN+rVV10+SOC single point with band energies (8 atoms, 48 k-points, with a search for the band edges over many further k-points): 5 s on 16 vCPUs (AMD EPYC).", "Together these used 6.9 vCPU-minutes and 3 s of an H100."]}}